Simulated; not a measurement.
{"material": "amorphous P₁₀Se₉₀", "family": "infrared chalcogenide glasses", "design": {"base": "Se", "second": "P", "second_percent": 10, "third": null, "third_percent": 0, "fourth": null, "fourth_percent": 0}, "nominal_atomic_percent": {"P": 10.0, "Se": 90.0}, "method": "One cell of this glass, which learned potentials quenched from the melt and DFT then relaxed. One cell's values scatter about the glass's. The melts were cooled under a load, which was chosen to bring six trial glasses near their measured densities. So fast a quench leaves more disorder than a real glass has, and the composition may really crystallise or unmix. VASP then calculated the cells in r²SCAN+rVV10 at one k-point, without spin. A cell counts as relaxed if no force is over 0.15 eV/Å. A learned potential proposes how the ions follow a strain or a field, and directions in which it slides are pinned. That can leave one cell's modulus a fifth too high. The moduli are Voigt's averages, an upper bound. Neighbours are counted within 0.4 Å of the sum of their covalent radii but not across four-membered rings, and their means are over the atoms. The mean bond length averages each kind of bond's median. The formation energy is from the elements' crystals and molecules, whose runs had their own cutoff and k-meshes, with no correction. The electrons' responses are plain r²SCAN's. The spectrum is of independent electrons on a finer mesh, with the empty bands raised by HSE06's shift. Tauc's line is fitted where α is 100,000 to 400,000 per cm. The index is at 1550 nm, from that spectrum alone. The index leaves out the defects' absorption, below the Tauc gap or under 0.25 eV in r²SCAN. A nearly gapless cell's index can be a fifth from the others'.", "check_against_measurements": {"summary": "Against measurements on chalcogenide films and glasses, this method's mean error, and its root-mean-square error in a change, were: density 3% low and 4% (32 cases, and 1 with no value); Young's modulus 14% low and 20% (32 cases); index 7% high and 11% (18 cases); dielectric constant κ 4% high and 24% (8 cases, and 2 with no value); Tauc gap 22% low and 29% (27 cases). Over amorphous materials of all sorts, they were 1% high and 2% for 50 bond lengths, and 1% high and 13% for 53 coordination numbers. Between like materials the Tauc gap did no better than predicting no change. There were too few cases to judge dielectric constant κ. No formation energy or thermal conductivity was compared.", "properties": {"density": {"bar": "met", "least_change_taken_as_resolved": "10%"}, "Young's modulus": {"bar": "missed, with an error in a change of 20%, against a bar of 13% and 44% for predicting no change", "least_change_taken_as_resolved": "22%"}, "refractive index": {"bar": "missed, with an error in a change of 11%, against a bar of 3.5% and 22% for predicting no change", "least_change_taken_as_resolved": "13%"}, "mean bond length": {"bar": "missed, with an error in a change of 2.7% among films, against a bar of 2% and 22% for predicting no change", "least_change_taken_as_resolved": "4%"}, "mean coordination number": {"bar": "missed, with an error in a change of 13% (15% among films), against a bar of 10% and 69% for predicting no change", "least_change_taken_as_resolved": "17%"}}, "failed": {"Tauc gap, between like materials": "an error in a change of 29%, against a bar of 9% and 24% for predicting no change"}}, "atoms_in_the_cell": {"P": 10, "Se": 90}, "density_g_per_cm3": 4.109, "youngs_modulus_gpa": 13.539, "mean_coordination": 2.1, "mean_bond_length_angstrom": 2.338, "formation_energy_ev_per_atom": 0.079, "static_dielectric_constant": 9.413, "refractive_index": 2.722, "tauc_gap_ev": 1.472, "bulk_modulus_gpa": 11.716, "shear_modulus_gpa": 5.178, "electronic_dielectric_constant": 7.227, "hse06_gap_between_levels_at_gamma_ev": 1.798, "failures": [], "structure_from_the_learned_potential": {"cubic_cell_side_angstrom": 14.455, "positions_angstrom": {"P": [[0.208, 4.104, 12.297], [10.779, 13.047, 10.06], [1.774, 11.384, 5.997], [9.398, 9.94, 10.342], [5.403, 9.586, 8.583], [9.11, 3.491, 10.794], [1.649, 1.108, 2.762], [9.464, 1.744, 5.544], [9.661, 13.728, 1.559], [1.132, 4.171, 9.376]], "Se": [[3.781, 1.009, 1.876], [2.027, 0.217, 4.866], [3.773, 10.86, 4.964], [13.621, 9.35, 2.998], [0.125, 2.519, 10.618], [0.766, 9.388, 6.647], [3.732, 7.253, 2.961], [8.728, 5.339, 5.623], [11.141, 8.63, 13.126], [5.714, 4.196, 4.042], [8.927, 11.609, 1.727], [12.741, 6.927, 5.945], [3.75, 3.345, 1.224], [3.66, 5.336, 4.287], [3.987, 1.771, 10.592], [9.661, 0.007, 13.846], [11.936, 6.048, 3.91], [14.432, 3.896, 1.359], [5.039, 3.63, 13.764], [9.03, 5.663, 1.63], [12.662, 12.97, 11.325], [11.111, 5.833, 8.792], [1.487, 8.866, 8.784], [6.419, 11.59, 9.121], [6.177, 13.807, 12.66], [7.423, 12.953, 5.743], [10.262, 11.264, 3.695], [9.439, 6.685, 10.204], [6.607, 11.918, 13.964], [12.566, 2.784, 2.21], [6.826, 6.457, 1.946], [9.279, 11.943, 11.394], [11.31, 3.761, 9.928], [3.267, 6.819, 13.485], [2.506, 0.244, 13.168], [8.934, 4.926, 13.857], [6.562, 4.639, 6.218], [11.488, 9.113, 10.864], [5.512, 8.8, 10.726], [2.831, 10.447, 13.442], [14.22, 12.627, 9.412], [2.355, 6.425, 1.14], [5.631, 12.696, 7.182], [7.284, 8.137, 0.302], [9.997, 3.651, 6.661], [0.204, 9.077, 0.919], [3.666, 3.772, 11.82], [3.084, 10.372, 2.803], [11.651, 8.065, 2.689], [13.447, 5.755, 0.352], [10.899, 0.235, 6.282], [7.85, 4.995, 9.647], [6.319, 8.049, 5.584], [7.0, 10.028, 4.565], [8.553, 1.552, 9.732], [11.575, 10.624, 14.303], [8.029, 0.447, 2.71], [3.608, 11.546, 11.527], [3.185, 7.186, 8.251], [1.824, 8.483, 12.626], [0.305, 5.811, 6.283], [12.372, 4.616, 12.846], [4.26, 6.781, 10.219], [7.513, 0.964, 6.231], [9.74, 10.344, 8.094], [5.9, 12.37, 1.724], [10.541, 0.719, 10.808], [0.313, 12.014, 4.547], [7.008, 8.158, 7.814], [2.322, 12.589, 7.675], [9.344, 2.271, 3.336], [5.206, 2.418, 8.719], [7.432, 6.713, 12.95], [0.398, 5.84, 10.816], [3.558, 12.417, 1.685], [14.108, 3.969, 7.622], [12.016, 10.166, 7.553], [0.606, 13.772, 1.79], [3.554, 3.053, 7.086], [13.172, 0.745, 5.328], [11.639, 13.819, 2.249], [13.867, 10.92, 14.092], [11.525, 2.679, 13.69], [7.574, 1.013, 13.611], [2.089, 13.316, 11.281], [12.883, 12.365, 7.56], [0.407, 0.455, 14.174], [9.251, 9.203, 4.065], [3.879, 1.744, 5.171], [13.189, 2.898, 4.558]]}}, "structure_relaxed_by_dft": {"cubic_cell_side_angstrom": 14.419, "positions_angstrom": {"P": [[0.113, 4.056, 12.251], [10.628, 12.699, 10.119], [1.762, 11.451, 6.095], [9.445, 9.596, 10.335], [5.432, 9.676, 8.549], [9.002, 3.232, 10.663], [1.666, 1.136, 2.832], [9.473, 1.787, 5.426], [9.713, 13.656, 1.491], [1.132, 4.284, 9.336]], "Se": [[3.844, 1.043, 1.998], [2.001, 0.224, 4.926], [3.734, 10.922, 4.98], [13.723, 9.255, 2.974], [0.2, 2.538, 10.498], [0.805, 9.425, 6.718], [3.745, 7.352, 2.958], [8.762, 5.34, 5.533], [11.186, 8.393, 13.072], [5.716, 4.211, 4.006], [8.904, 11.564, 1.71], [12.613, 6.949, 5.952], [3.782, 3.338, 1.227], [3.691, 5.4, 4.246], [3.964, 1.762, 10.577], [9.655, 14.286, 13.71], [11.958, 6.029, 3.872], [14.368, 3.952, 1.226], [5.1, 3.591, 13.742], [9.055, 5.628, 1.529], [12.473, 12.948, 11.42], [11.112, 5.63, 8.839], [1.443, 8.959, 8.89], [6.472, 11.664, 9.063], [6.123, 13.731, 12.635], [7.397, 13.108, 5.668], [10.165, 11.218, 3.743], [9.367, 6.463, 10.175], [6.517, 11.843, 13.947], [12.552, 2.819, 2.151], [6.919, 6.526, 1.979], [9.178, 11.555, 11.469], [11.227, 3.492, 9.84], [3.381, 6.84, 13.455], [2.494, 0.335, 13.223], [8.776, 4.98, 13.727], [6.599, 4.602, 6.173], [11.596, 8.948, 10.825], [5.553, 8.952, 10.698], [2.826, 10.449, 13.432], [14.093, 12.638, 9.552], [2.47, 6.405, 1.142], [5.608, 12.755, 7.126], [7.353, 8.234, 0.356], [10.016, 3.655, 6.597], [0.336, 8.959, 0.884], [3.703, 3.759, 11.836], [2.937, 10.426, 2.852], [11.719, 8.06, 2.655], [13.362, 5.789, 0.194], [10.851, 0.276, 6.215], [7.772, 4.831, 9.565], [6.2, 8.015, 5.53], [6.915, 9.927, 4.438], [8.37, 1.354, 9.535], [11.57, 10.394, 14.269], [8.112, 0.424, 2.648], [3.615, 11.584, 11.528], [3.189, 7.347, 8.306], [1.896, 8.458, 12.575], [0.273, 5.974, 6.286], [12.232, 4.518, 12.74], [4.352, 6.869, 10.205], [7.398, 1.1, 5.967], [9.776, 10.075, 8.095], [5.829, 12.304, 1.734], [10.377, 0.472, 10.632], [0.243, 12.079, 4.695], [6.995, 8.215, 7.733], [2.317, 12.645, 7.779], [9.382, 2.308, 3.208], [5.156, 2.44, 8.695], [7.354, 6.853, 12.93], [0.391, 5.861, 10.887], [3.466, 12.442, 1.701], [14.065, 4.084, 7.609], [12.075, 10.131, 7.625], [0.612, 13.738, 1.883], [3.461, 3.185, 7.171], [13.177, 0.849, 5.305], [11.715, 13.736, 2.098], [13.853, 10.779, 14.04], [11.495, 2.579, 13.676], [7.608, 0.95, 13.514], [2.092, 13.353, 11.345], [12.748, 12.402, 7.707], [0.396, 0.496, 14.239], [9.182, 9.148, 4.072], [3.742, 1.926, 5.221], [13.199, 2.998, 4.555]]}}, "run_times": ["melt and quench on a learned NEP in LAMMPS, and an anneal on PET-MAD-S 1.6, 6 runs (100 atoms): 1,408 to 1,487 s each on 4 vCPUs (AMD EPYC).", "r²SCAN+rVV10 relaxation in VASP, 6 runs (100 atoms): 805 to 4,456 s each on 16 vCPUs (AMD EPYC).", "r²SCAN response to a field in VASP, 3 runs (100 atoms): 1,683 to 7,511 s each on 16 vCPUs (AMD EPYC).", "r²SCAN+rVV10 force constants in VASP, 3 runs (100 atoms): 509 to 883 s each on 16 vCPUs (AMD EPYC).", "r²SCAN+rVV10 elastic constants in VASP, 6 runs (100 atoms): 985 to 1,471 s each on 16 vCPUs (AMD EPYC).", "HSE06 levels in VASP, 4 runs (100 atoms): 173 to 304 s each on 16 vCPUs (AMD EPYC).", "r²SCAN optical spectrum in VASP, 4 runs (100 atoms): 659 to 960 s each on 16 vCPUs (AMD EPYC, Intel Xeon).", "r²SCAN response to a field in VASP, with no result: 223 s on 16 vCPUs (AMD EPYC)."]}